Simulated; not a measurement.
{"formula": "TlAg2PbF8", "space_group": "P2/m", "property": "magnetocrystalline anisotropy and orbital moments", "method": {"name": "r²SCAN with spin–orbit coupling, by second variation with a local stand-in for r²SCAN's exchange–correlation kernel in the spins' response", "program": "dft", "known_error": "On 20 ferromagnetic metals in our tests, given their measured structures and orders, it had the measured easy direction for 15 and the anisotropy constant within a factor of two for 10, but another order can reverse its sign."}, "notes": ["These values belong to the calculated collinear order, which may well not be the real one, and another order would have others.", "The finest k-mesh has 2,016 points, with 104 empty bands and a smearing of 0.1 eV.", "An element's sites are numbered as they come in the structure.", "The remaining notes are on the crystal's structure and ground state.", "Without a U, r²SCAN can turn an insulating oxide or halide with moments into a metal.", "r²SCAN can give a metal moments that are too large, or that the real one lacks, and can choose the wrong order."], "caution": "The crystal's structure or ground state is in some doubt; see the notes after the results.", "values": {"anisotropy_constant_MJ_per_m3": null}, "structure": {"cell": {"a": 5.558, "b": 4.101, "c": 7.741, "beta": 93.87}, "sites": [["Tl", "1a", 0, 0, 0], ["Ag", "2n", 0.4966, 0.5, 0.2453], ["Pb", "1c", 0, 0, 0.5], ["F", "2m", 0.2404, 0, 0.2391], ["F", "2m", 0.244, 0, 0.79], ["F", "2n", 0.2327, 0.5, 0.0166], ["F", "2n", 0.2644, 0.5, 0.5186]], "relaxed_in": "r²SCAN", "starting_structure": "a calculated one from the Alexandria database"}, "ground_state": {"method": "r²SCAN", "program": "dft", "energy_above_hull_meV_per_atom": 33, "magnetic_order": "ferromagnetic", "kind_of_order_is_decided_in_this_method": false}, "notes_on_the_results": {"notes": ["None of the figures below is given as a value, since it is an oxide or a halide that comes out as a metal, which is often false and then spoils the anisotropy.", "Spin–orbit coupling is added to the collinear state by second variation. In r²SCAN the spin moments within atomic spheres are Ag 0.32, F3 0.06, F4 0.08 μB. The net spin moment gives μ₀M = 0.07 T.", "The easiest direction comes out as [1 0 0.92]. Spins along [1 0 −0.54] cost 0.86 meV per magnetic atom more, and along b, the hardest, 1.22. The barrier between the first two is K = 1.57 MJ/m³, to within about 0.02 from the k-points and their smearing.", "Orbital moments within atomic spheres, in second variation, with the spins along [1 0 0.92] and then along [1 0 −0.54], and positive where parallel to the atom's spin: Ag 0.013 and 0.121; F3 0.000 and −0.003; F4 0.001 and −0.005 μB.", "The remaining notes are on the crystal's structure and ground state.", "The magnetic order is undecided, since the lowest states are too close to rank with confidence.", "The ground state's Fermi level lies about 0.2 eV below a gap of about 1.2 eV, with 1 hole between them for every 12 atoms."]}, "run_times": {"this_property": ["r²SCAN single point with force-theorem magnetic anisotropy, 2 runs (12 atoms, 252 k-points, spin-polarised): 74 s and 3.5 min (2,016-point k-mesh for the non-self-consistent bands) on 16 vCPUs (Intel Xeon).", "pymatgen, Ewald sums of magnetic dipoles: 1 s on 4 vCPUs (AMD EPYC).", "Together these used 77 vCPU-minutes."]}}